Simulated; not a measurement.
{"molecule": "CoI(CO)3", "what": "How tricarbonyliodocobalt ionises, takes up an electron and breaks into ions, in the gas", "formula": "C3CoIO3", "ligands": {"CO": "carbonyl"}, "about": "Each species is calculated as one molecule in vacuum, in its lowest form found. Molecules are chosen to fill series, and some have never been made.", "series": ["The ions of MI(CO)3, in the gas", "The ions of Co(CO)3X, in the gas", "The ions of CoI(CO)ₙ, in the gas", "Ions by the loss of I from MI(CO)3, in the gas", "Ions by the loss of X from Co(CO)3X, in the gas", "Ions by the loss of I from CoI(CO)ₙ, in the gas", "Ions by the loss of CO from MI(CO)3, in the gas", "Ions by the loss of CO from Co(CO)3X, in the gas", "Ions by the loss of CO from CoI(CO)ₙ, in the gas"], "method": {"program": "PySCF 2.15.1, with density fitting. Our own code converges most of its orbitals, by direct minimisation, moves the atoms, and does some of its sums in a faster order.", "structures": "Relaxed in ωB97X-D3(BJ) and def2-TZVP (def2-SVP on C and H past 12 atoms), with core potentials beyond Kr, and with diffuse s and p functions for an anion. Differences of its forces gave the harmonic vibrations. Hirshfeld's charges and spins rest on spherical, spin-restricted Hartree–Fock atoms in their ground configurations, with fractional fillings.", "search": "A neutral's shapes, conformers and spins were searched with the learned potential OrbMol-v2, and then with DFT. Each ion was relaxed in its likely spins, first in def2-SVP, from the neutral's structure, from forms that the potential proposed and, with up to 8 atoms, from stretched and bent ones. It's the lowest form that any start reached, even if its bonds changed. Other isomers weren't searched for, and may lie lower.", "energies": "Differences of single points on those structures, with all electrons and scalar relativity (X2C), in x2c-TZVPPall with diffuse s, p and d functions (on H, x2c-TZVPall with a diffuse s). Each electronic state is the lowest found in ωB97X-D3(BJ), and the other methods start from it. Open shells are unrestricted, and so is a singlet where that was found to lower it. The main method is ωB97M-V, whose VV10 term is added after convergence, and B2GP-PLYP is a double hybrid. Each species has the spin that is lowest in ωB97M-V, unless all three other functionals put another lower. PBE0, and r²SCAN more so, tend to spread a hole or an extra electron too widely, which makes such ions too stable. An anion counts only if it holds its electron, in ωB97M-V and at its own structure, since the energy of one that doesn't depends on the basis.", "CCSD(T)": "On BHandHLYP's determinant of the same state, in x2c-QZVPPall with diffuse s to f functions (on H, x2c-TZVPPall with diffuse s and p). The empty orbitals are cut to the natural ones with fillings over about 10⁻⁴, and MP2 adds the rest. The valence is correlated, with the outer core of groups 1 to 12 and the filled d shell of groups 13 and 14. It isn't extrapolated to a complete basis.", "shared_terms": "Every method's value includes the same spin–orbit shift, from two-component X2C with Boettger's screening, in a split-valence basis, with 30% exact and 70% non-collinear Slater exchange, whose spin part is scaled where a transition metal's spin would otherwise change. In tests that scaling itself lowered a state by up to 0.14 eV (2% of an ionisation energy), and which states had it isn't recorded. The shift can also miss much of a degenerate level's lowering, which matters most in small radicals of heavy metals. Adiabatic values and thresholds are for 0 K, with the same unscaled zero-point energies. Vertical ones have none. An affinity is positive where the anion lies below the neutral.", "neutrals_whose_search_was_refined_in_PBE0-D3(BJ)_in_dft": ["CoI(CO)3", "Co(CO)3", "CO"]}, "checks_against_measurements": ["On 24 measured vertical ionisation energies of transition metals' compounds (d⁰ and d¹⁰ halides and oxides, metallocenes and two carbonyls), ωB97M-V is off by a mean of 0.22 eV (2.3%), which passes the limit of 5% that was set beforehand, as do its trends. It had no case like this one, so this counts as unchecked.", "On 23 measured adiabatic ionisation energies of transition metals' compounds (small oxides, carbonyls, Cp compounds and three monofluorides), ωB97M-V is off by a mean of 0.22 eV (2.9%), which passes the limit of 5% that was set beforehand, as do its trends. It had no case like this one, so this counts as unchecked.", "On 36 measured adiabatic electron affinities of transition metals' compounds (mostly oxides and carbonyls, with only two halides), ωB97M-V is off by a mean of 0.20 eV (9.8%), which passes the limit of 12% that was set beforehand, as do its trends. It had no case like this one, so this counts as unchecked.", "On 14 measured vertical detachment energies (two thirds of them of metal halides' closed-shell anions), ωB97M-V is off by a mean of 0.13 eV (2.7%), but that is too few to judge. It gave no value for 1 more. Its mean signed error is -2.0%, and its largest is 0.22 eV. Its differences between related molecules are 17% off, and 5 of the 5 that are clearly not zero have the right sign. The other methods' mean errors are PBE0-D3(BJ) 11.1% on 14, r²SCAN-D4 15.0% on 14, B2GP-PLYP-D3(BJ) 5.4% on 14, CCSD(T) 1.2% on 14.", "On 16 measured thresholds of dissociative ionisation (of halomethanes, three hydrides and three carbonyls), ωB97M-V is off by a mean of 0.25 eV (2.1%), which passes the limit of 3% that was set beforehand, as do its trends. It had no case like this one, so this counts as unchecked.", "Vertical affinities and the other thresholds have no check of their own."], "check_of_the_search": "120 of these molecules, of up to 25 atoms, were drawn at random and calculated again from other starts, with twice the search. Of 63 main-group ones, 59 kept their ionisation energies and adiabatic affinity within 0.05 eV (about 0.5% of an ionisation energy), and in 1 a value changed by over 0.2 eV or only one search found the ion. Of 57 with a transition metal, 54 kept their ionisation energies and adiabatic affinity within 0.05 eV (about 0.5% of an ionisation energy), and in none a value changed by over 0.2 eV or only one search found the ion.", "check_in_a_second_code": "Psi4 1.11 repeated ωB97M-V's single points for 56 small molecules drawn at random, from its own first guess and with no search for the electronic state. Of 99 adiabatic ionisation energies and affinities, 88 agree within 0.02 eV (about 0.2% of an ionisation energy, or 1% of an affinity), and 9 differ by over 0.1 eV. In 8 of those Psi4's total energies are the higher, as they would be if it stopped in a higher state. The median difference is 0.3 meV. ", "doubts": ["ωB97X-D3(BJ)'s bonds from iodine to heavy atoms are often 1 to 2% shorter than PBE0-D3(BJ)'s, and probably too short and stiff. We estimate that this lowers every method's vertical affinity and detachment energy by about 0.05 eV for each iodine, and by up to 0.3 eV (10 to 17%) in SnI4.", "Some of these results are doubtful; see the notes after them."], "ionisation": {"vertical_ionisation_energy": {"eV": {"ωB97M-V": 8.32, "PBE0-D3(BJ)": 8.45, "r²SCAN-D4": 8.5, "B2GP-PLYP-D3(BJ)": 8.44, "CCSD(T)": 8.39}, "agreement": "They agree on its sign, and span 0.18 eV (2% of ωB97M-V's).", "of_which_eV": {"spin–orbit": -0.28}}, "adiabatic_ionisation_energy": {"eV": {"ωB97M-V": 8.27, "PBE0-D3(BJ)": 8.3, "r²SCAN-D4": 8.47, "B2GP-PLYP-D3(BJ)": 8.66, "CCSD(T)": 8.35}, "agreement": "They agree on its sign, and span 0.39 eV (5% of ωB97M-V's).", "of_which_eV": {"zero-point": 0.05, "spin–orbit": -0.03}}, "the_ion's_relaxation_from_the_neutral's_structure_in_ωB97M-V_eV": -0.37, "the_orbital_that_is_emptied_in_ωB97M-V": {"percent_on": {"I 5p": 86, "Co 3d": 10}, "rms_radius_Å": 1.7, "without_that_electron_it_is_a": "doublet"}}, "attachment": {"vertical_electron_affinity": {"eV": {"ωB97M-V": 1.4, "PBE0-D3(BJ)": 1.53, "r²SCAN-D4": 1.8, "B2GP-PLYP-D3(BJ)": 0.56, "CCSD(T)": 1.6}, "agreement": "They agree on its sign, and span 1.24 eV (89% of ωB97M-V's).", "of_which_eV": {"spin–orbit": 0.02}}, "adiabatic_electron_affinity": {"eV": {"ωB97M-V": 1.92, "PBE0-D3(BJ)": 2.15, "r²SCAN-D4": 2.6, "B2GP-PLYP-D3(BJ)": 1.92, "CCSD(T)": 2.39}, "agreement": "They agree on its sign, and span 0.68 eV (35% of ωB97M-V's).", "of_which_eV": {"zero-point": -0.01, "spin–orbit": -0.01}}, "anion's_vertical_detachment_energy": {"eV": {"ωB97M-V": 2.51, "PBE0-D3(BJ)": 2.57, "r²SCAN-D4": 2.78, "B2GP-PLYP-D3(BJ)": 2.28, "CCSD(T)": 2.73}, "agreement": "They agree on its sign, and span 0.50 eV (20% of ωB97M-V's).", "of_which_eV": {"spin–orbit": -0.02}}, "the_ion's_relaxation_from_the_neutral's_structure_in_ωB97M-V_eV": -0.56, "the_extra_electron's_orbital_in_the_relaxed_anion_in_ωB97M-V": {"percent_on": {"Co 3d": 65, "C 2p": 12, "I 5p": 9, "O 2p": 6, "C 2s": 4}, "rms_radius_Å": 1.6, "without_that_electron_it_is_a": "triplet"}}, "breaking": {"a_threshold_is": "The least energy that an electron has to bring, for two parts at rest in their lowest forms. An ion can appear later than that, since no barrier or rate of breaking is calculated, and attachment happens only at the molecule's resonances, which aren't calculated either. A negative threshold means that the step gives out energy. To break a bond into neutrals or an ion pair, an electron usually has to excite the molecule first, which can take several eV more than the energy given. Only the breaks that are listed were calculated, and another, such as one within a ligand or the loss of H2 or HX, may need less.", "breaks": [{"parts": [{"species": "Co(CO)3", "name": "tricarbonylcobalt", "spins": {"Co(CO)3": "doublet", "Co(CO)3⁺": "triplet", "Co(CO)3⁻": "singlet"}, "in_ωB97M-V_eV": {"adiabatic ionisation energy": 6.86, "adiabatic electron affinity": 1.27}}, {"species": "I", "name": "iodine atom", "spins": {"I": "doublet", "I⁺": "triplet", "I⁻": "singlet"}, "in_ωB97M-V_eV": {"adiabatic ionisation energy": 10.32, "adiabatic electron affinity": 2.92}}], "thresholds": [{"bond dissociation energy at 0 K": "CoI(CO)3 → Co(CO)3 + I", "eV": {"ωB97M-V": 2.45, "PBE0-D3(BJ)": 2.42, "r²SCAN-D4": 2.29, "B2GP-PLYP-D3(BJ)": 2.69, "CCSD(T)": 2.37}, "agreement": "They agree on its sign, and span 0.40 eV (16% of ωB97M-V's).", "of_which_eV": {"zero-point": 0.0, "spin–orbit": -0.29}}, {"dissociative ionisation": "e⁻ + CoI(CO)3 → Co(CO)3⁺ + I + 2 e⁻", "eV": {"ωB97M-V": 9.31, "PBE0-D3(BJ)": 9.64, "r²SCAN-D4": 10.1, "B2GP-PLYP-D3(BJ)": 9.68, "CCSD(T)": 9.68}, "agreement": "They agree on its sign, and span 0.79 eV (8% of ωB97M-V's).", "of_which_eV": {"zero-point": -0.03, "spin–orbit": -0.29}, "dissociation_energy_of_CoI(CO)3⁺_into_these_in_ωB97M-V_eV": 1.05}, {"dissociative ionisation": "e⁻ + CoI(CO)3 → Co(CO)3 + I⁺ + 2 e⁻", "eV": {"ωB97M-V": 12.78, "PBE0-D3(BJ)": 12.78, "r²SCAN-D4": 12.67, "B2GP-PLYP-D3(BJ)": 12.96, "CCSD(T)": 12.63}, "agreement": "They agree on its sign, and span 0.33 eV (3% of ωB97M-V's).", "of_which_eV": {"zero-point": 0.0, "spin–orbit": -0.5}, "dissociation_energy_of_CoI(CO)3⁺_into_these_in_ωB97M-V_eV": 4.51}, {"dissociative attachment": "e⁻ + CoI(CO)3 → Co(CO)3⁻ + I", "eV": {"ωB97M-V": 1.18, "PBE0-D3(BJ)": 0.9, "r²SCAN-D4": 0.17, "B2GP-PLYP-D3(BJ)": -2.29, "CCSD(T)": 0.15}, "agreement": "They disagree on its sign, and span 3.47 eV (294% of ωB97M-V's).", "of_which_eV": {"zero-point": 0.0, "spin–orbit": -0.28}, "dissociation_energy_of_CoI(CO)3⁻_into_these_in_ωB97M-V_eV": 3.11}, {"dissociative attachment": "e⁻ + CoI(CO)3 → Co(CO)3 + I⁻", "eV": {"ωB97M-V": -0.47, "PBE0-D3(BJ)": -0.55, "r²SCAN-D4": -0.72, "B2GP-PLYP-D3(BJ)": -0.22, "CCSD(T)": -0.56}, "agreement": "They agree on its sign, and span 0.50 eV (106% of ωB97M-V's).", "of_which_eV": {"zero-point": 0.0, "spin–orbit": 0.02}, "dissociation_energy_of_CoI(CO)3⁻_into_these_in_ωB97M-V_eV": 1.45}, {"ion pair": "e⁻ + CoI(CO)3 → Co(CO)3⁺ + I⁻ + e⁻", "eV": {"ωB97M-V": 6.39, "PBE0-D3(BJ)": 6.67, "r²SCAN-D4": 7.09, "B2GP-PLYP-D3(BJ)": 6.77, "CCSD(T)": 6.74}, "agreement": "They agree on its sign, and span 0.70 eV (11% of ωB97M-V's).", "of_which_eV": {"zero-point": -0.03, "spin–orbit": 0.02}}]}, {"parts": [{"species": "CoI(CO)2", "name": "dicarbonyliodocobalt", "spins": {"CoI(CO)2": "triplet", "CoI(CO)2⁺": "quartet", "CoI(CO)2⁻": "doublet"}, "in_ωB97M-V_eV": {"adiabatic ionisation energy": 8.41, "adiabatic electron affinity": 1.64}}, {"species": "CO", "name": "carbon monoxide", "spins": {"CO": "singlet", "CO⁺": "doublet"}, "in_ωB97M-V_eV": {"adiabatic ionisation energy": 14.21}, "notes": ["No form of CO⁻ was found that holds its electron and lies less than 1 eV above CO, in ωB97X-D3(BJ) and without zero-point energy."]}], "thresholds": [{"bond dissociation energy at 0 K": "CoI(CO)3 → CoI(CO)2 + CO", "eV": {"ωB97M-V": 0.85, "PBE0-D3(BJ)": 1.03, "r²SCAN-D4": 1.29, "B2GP-PLYP-D3(BJ)": 1.11, "CCSD(T)": 1.11}, "agreement": "They agree on its sign, and span 0.44 eV (52% of ωB97M-V's).", "of_which_eV": {"zero-point": -0.08, "spin–orbit": 0.0}}, {"dissociative ionisation": "e⁻ + CoI(CO)3 → CoI(CO)2⁺ + CO + 2 e⁻", "eV": {"ωB97M-V": 9.26, "PBE0-D3(BJ)": 9.47, "r²SCAN-D4": 9.98, "B2GP-PLYP-D3(BJ)": 10.17, "CCSD(T)": 9.6}, "agreement": "They agree on its sign, and span 0.91 eV (10% of ωB97M-V's).", "of_which_eV": {"zero-point": -0.08, "spin–orbit": -0.07}, "dissociation_energy_of_CoI(CO)3⁺_into_these_in_ωB97M-V_eV": 0.99}, {"dissociative ionisation": "e⁻ + CoI(CO)3 → CoI(CO)2 + CO⁺ + 2 e⁻", "eV": {"ωB97M-V": 15.06, "PBE0-D3(BJ)": 15.01, "r²SCAN-D4": 15.12, "B2GP-PLYP-D3(BJ)": 15.13, "CCSD(T)": 15.1}, "agreement": "They agree on its sign, and span 0.12 eV (1% of ωB97M-V's).", "of_which_eV": {"zero-point": -0.07, "spin–orbit": 0.0}, "dissociation_energy_of_CoI(CO)3⁺_into_these_in_ωB97M-V_eV": 6.79}, {"dissociative attachment": "e⁻ + CoI(CO)3 → CoI(CO)2⁻ + CO", "eV": {"ωB97M-V": -0.79, "PBE0-D3(BJ)": -0.82, "r²SCAN-D4": -1.0, "B2GP-PLYP-D3(BJ)": -0.39, "CCSD(T)": -1.03}, "agreement": "They agree on its sign, and span 0.64 eV (81% of ωB97M-V's).", "of_which_eV": {"zero-point": -0.08, "spin–orbit": 0.01}, "dissociation_energy_of_CoI(CO)3⁻_into_these_in_ωB97M-V_eV": 1.13}, {"ion pair": "e⁻ + CoI(CO)3 → CoI(CO)2⁻ + CO⁺ + e⁻", "eV": {"ωB97M-V": 13.42, "PBE0-D3(BJ)": 13.16, "r²SCAN-D4": 12.83, "B2GP-PLYP-D3(BJ)": 13.64, "CCSD(T)": 12.97}, "agreement": "They agree on its sign, and span 0.81 eV (6% of ωB97M-V's).", "of_which_eV": {"zero-point": -0.08, "spin–orbit": 0.01}}]}], "notes": ["In ωB97M-V the lowest dissociative ionisation here is e⁻ + CoI(CO)3 → CoI(CO)2⁺ + CO + 2 e⁻, at 9.26 eV. Another is lower in B2GP-PLYP-D3(BJ).", "In ωB97M-V the lowest dissociative attachment here is e⁻ + CoI(CO)3 → CoI(CO)2⁻ + CO, at -0.79 eV. Another is lower in B2GP-PLYP-D3(BJ)."]}, "structures": [{"species": "CoI(CO)3", "spin": "triplet", "⟨S²⟩_in_ωB97M-V": 2.04, "spins_relaxed": ["singlet", "triplet"], "electronic_energies_of_other_low_spins_over_this_one_eV": {"singlet": {"ωB97M-V": 0.51, "PBE0-D3(BJ)": 0.38, "r²SCAN-D4": 0.16, "B2GP-PLYP-D3(BJ)": -0.24}}, "in_ωB97X-D3(BJ)": {"parts": [{"part": "Co", "count": 1, "Hirshfeld_charge_e": 0.04, "Hirshfeld_spin": 1.83}, {"part": "I", "count": 1, "distances_Å": {"Co–I": 2.458}, "Hirshfeld_charge_e": -0.27, "Hirshfeld_spin": 0.16}, {"part": "CO", "count": 3, "distances_Å": {"Co–C": 1.919}, "Hirshfeld_charge_e": 0.08, "Hirshfeld_spin": 0.0}], "angles_degrees": {"C–Co–C": [101], "C–Co–I": [117]}, "zero_point_energy_eV": 0.647, "harmonic_wavenumbers_cm⁻¹": "38 41 66 69 70 217 274 319 320 350 350 359 437 437 456 2197 2198 2240", "atoms_Å": "Co 0.000 0.000 0.000; I 0.466 -2.297 -0.742; C -1.835 0.437 0.352; O -2.930 0.630 0.542; C 0.503 1.412 -1.200; O 0.823 2.193 -1.947; C 0.841 0.574 1.627; O 1.365 0.850 2.587"}}, {"species": "CoI(CO)3⁺", "spin": "doublet", "⟨S²⟩_in_ωB97M-V": 0.78, "spins_relaxed": ["doublet", "quartet"], "electronic_energies_of_other_low_spins_over_this_one_eV": {"quartet": {"ωB97M-V": 0.04, "PBE0-D3(BJ)": 0.15, "r²SCAN-D4": 0.37, "B2GP-PLYP-D3(BJ)": 0.41}}, "starts_relaxed": {"by the learned potential": 40, "by DFT": 17}, "in_ωB97X-D3(BJ)": {"parts": [{"part": "Co", "count": 1, "Hirshfeld_charge_e": 0.25, "Hirshfeld_spin": 1.12}, {"part": "I", "count": 1, "distances_Å": {"Co–I": 2.469}, "Hirshfeld_charge_e": 0.08, "Hirshfeld_spin": -0.1}, {"part": "CO", "count": 1, "distances_Å": {"Co–C": 1.914}, "Hirshfeld_charge_e": 0.25, "Hirshfeld_spin": -0.01}, {"part": "CO", "count": 2, "distances_Å": {"Co–C": 1.891}, "Hirshfeld_charge_e": 0.21, "Hirshfeld_spin": -0.01}], "angles_degrees": {"C–Co–C": [97, 167], "C–Co–I": [83, 180]}, "zero_point_energy_eV": 0.702, "harmonic_wavenumbers_cm⁻¹": "47 86 98 101 114 226 334 338 348 350 397 446 473 499 527 2298 2311 2324", "atoms_Å": "Co 0.000 0.000 0.000; I 2.079 -1.175 -0.627; C -1.611 0.914 0.482; O -2.551 1.448 0.761; C -0.044 0.439 -1.839; O -0.066 0.697 -2.927; C 0.412 -0.647 1.730; O 0.661 -1.032 2.750"}}, {"species": "CoI(CO)3⁻", "spin": "doublet", "⟨S²⟩_in_ωB97M-V": 0.81, "spins_relaxed": ["doublet", "quartet"], "starts_relaxed": {"by the learned potential": 24, "by DFT": 9}, "in_ωB97X-D3(BJ)": {"parts": [{"part": "Co", "count": 1, "Hirshfeld_charge_e": -0.12, "Hirshfeld_spin": 1.04}, {"part": "I", "count": 1, "distances_Å": {"Co–I": 2.577}, "Hirshfeld_charge_e": -0.47, "Hirshfeld_spin": 0.06}, {"part": "CO", "count": 2, "distances_Å": {"Co–C": 1.794}, "Hirshfeld_charge_e": -0.15, "Hirshfeld_spin": -0.04}, {"part": "CO", "count": 1, "distances_Å": {"Co–C": 1.816}, "Hirshfeld_charge_e": -0.1, "Hirshfeld_spin": -0.01}], "angles_degrees": {"C–Co–C": [101, 120], "C–Co–I": [110, 111, 112]}, "zero_point_energy_eV": 0.653, "harmonic_wavenumbers_cm⁻¹": "37 51 58 63 75 188 308 342 362 426 433 467 500 516 548 2018 2034 2114", "atoms_Å": "Co 0.000 0.000 0.000; I 0.965 -2.362 -0.363; C -1.762 -0.049 0.336; O -2.886 0.004 0.572; C 0.665 1.171 -1.186; O 1.056 1.983 -1.901; C 0.623 0.700 1.556; O 1.035 1.110 2.543"}}], "notes_on_the_results": {"doubts": ["ωB97M-V is 1.03 eV from CCSD(T) for e⁻ + CoI(CO)3 → Co(CO)3⁻ + I (and over 0.35 eV for the adiabatic electron affinity and 2 more thresholds), so the main value is unsure.", "CCSD(T) is unsure, since its triples move it by 1.29 eV for e⁻ + CoI(CO)3 → Co(CO)3⁻ + I (and over 0.6 eV for the adiabatic electron affinity and 1 more threshold).", "The double hybrid lies 2.46 eV outside the other functionals' range for e⁻ + CoI(CO)3 → Co(CO)3⁻ + I (and over 0.6 eV for the vertical electron affinity). Either side may be wrong, as where one determinant describes a species badly.", "The spin–orbit shift, which is only rough for a transition metal's ions, is 0.50 eV for e⁻ + CoI(CO)3 → Co(CO)3 + I⁺ + 2 e⁻.", "The methods disagree on the spin of CoI(CO)3: the singlet is lower in B2GP-PLYP-D3(BJ), by up to 0.24 eV. The relaxed CoI(CO)3 is taken as the triplet in every method.", "The quartet of CoI(CO)3⁺ lies too close to its doublet to be sure of its spin.", "In the reference determinant of CCSD(T), CoI(CO)3⁻ is a mixture of spins (⟨S²⟩ is 1.18, against 0.75 for a pure doublet), which makes CCSD(T) and B2GP-PLYP-D3(BJ) less sure.", "In the reference determinant of CCSD(T), Co(CO)3 is a mixture of spins (⟨S²⟩ is 1.08, against 0.75 for a pure doublet), which makes CCSD(T) and B2GP-PLYP-D3(BJ) less sure.", "The methods disagree on the spin of CoI(CO)2⁺: the doublet is lower in B2GP-PLYP-D3(BJ), by up to 0.40 eV. The relaxed CoI(CO)2⁺ is taken as the quartet in every method.", "In B2GP-PLYP-D3(BJ), CoI(CO)2⁺ slid away from the electronic state that it started in.", "In ωB97M-V, CoI(CO)2⁻ is a mixture of spins (⟨S²⟩ is 0.98, against 0.75 for a pure doublet), and no energy is corrected for that.", "In ωB97M-V, CoI(CO)3⁺ at the neutral's structure is a mixture of spins (⟨S²⟩ is 1.57, against 0.75 for a pure doublet), and no energy is corrected for that.", "In the reference determinant of CCSD(T), CoI(CO)3⁻ at the neutral's structure is a mixture of spins (⟨S²⟩ is 1.40, against 0.75 for a pure doublet), which makes CCSD(T) and B2GP-PLYP-D3(BJ) less sure."]}, "run_times": ["ωB97X-D3(BJ) relaxations of a neutral species, with its vibrations, and its single points in four functionals and with spin–orbit coupling, and its ions at that structure, its Hartree–Fock orbitals and its dipole in small fields, in PySCF, 3 runs (6 to 8 atoms): 992 to 2,772 s each on 8 vCPUs (AMD EPYC).", "CCSD(T) in a quadruple-zeta basis, in PySCF, 12 runs (7 to 8 atoms): 573 to 12,106 s each on 32 vCPUs (AMD EPYC, Intel Xeon).", "search over the ions' shapes, conformers and spins, with the learned potential OrbMol-v2, 3 runs (6 to 8 atoms): 31 to 33 s each on 4 vCPUs (AMD EPYC, Intel Xeon).", "ωB97X-D3(BJ) relaxations of a cation, with its vibrations, and its single points in four functionals and with spin–orbit coupling, in PySCF, 3 runs (6 to 8 atoms): 854 to 3,662 s each on 8 vCPUs (AMD EPYC).", "ωB97X-D3(BJ) relaxations of an anion, with its vibrations, and its single points in four functionals and with spin–orbit coupling, in PySCF, 3 runs (6 to 8 atoms): 1,098 to 2,134 s each on 8 vCPUs (AMD EPYC).", "ωB97X-D3(BJ) relaxations of a neutral species, with its vibrations, and its single points in four functionals and with spin–orbit coupling, and its ions at that structure, its Hartree–Fock orbitals and its dipole in small fields, in PySCF, 2 runs (1 to 2 atoms): 21 to 43 s each on 4 vCPUs (AMD EPYC).", "CCSD(T) in a quadruple-zeta basis, in PySCF, 5 runs (1 to 2 atoms): 7 to 45 s each on 4 vCPUs (AMD EPYC).", "ωB97X-D3(BJ) relaxations of a cation, with its vibrations, and its single points in four functionals and with spin–orbit coupling, in PySCF, 2 runs (1 to 2 atoms): 26 to 61 s each on 4 vCPUs (AMD EPYC).", "ωB97X-D3(BJ) relaxations of an anion, with its vibrations, and its single points in four functionals and with spin–orbit coupling, in PySCF (1 atoms): 39 s on 4 vCPUs (AMD EPYC).", "search over shapes, conformers and spins, with the learned potential OrbMol-v2 (6 atoms): 21 s on 4 vCPUs (AMD EPYC).", "CCSD(T) in a quadruple-zeta basis, in PySCF, 6 runs (6 atoms): 1,680 to 2,990 s each on 16 vCPUs (AMD EPYC).", "ωB97X-D3(BJ) relaxations of an anion, in PySCF (2 atoms): 14 s on 4 vCPUs (AMD EPYC)."]}